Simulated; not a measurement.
{"film": "amorphous InGaZnO₄ (cooled at 3 K/ps)", "defect": "an oxygen vacancy", "method": "Plane-wave PAW DFT in VASP 6.6.1, with the potentials In_d, Ga_d_GW, Zn, O and H, at 450 eV, in a periodic amorphous cell of about 72 metal atoms, made self-consistent at the one k-point (¼, ¼, ¼). Each run begins with a rough one in PBEsol, which in a charged cell gives a BRMIX warning, as it starts from neutral atoms. Every run is a single point at a structure that r²SCAN relaxed in our DFT code, in a cell that a learned potential had quenched. A defect's structure is a minimum from a search about one site. It needn't be the lowest there, nor its charge the stable one. The cell has one defect for about 100 O, and a uniform background cancels any charge. Its O are matched to the perfect film's by the least movement, which also names any vacant site, and a distance from the defect is from the nearest of that site and its H. The O K edge is the absorption of X-rays by one O's 1s electron, in the dipole approximation, as the mean of three polarisations. The cell is made self-consistent, without spin, with a whole 1s electron or half of one taken from that O and from the cell, in the meta-GGA r²SCAN or LAK. With that density held, the empty levels are found at four special k-points. A line's energy is its level, plus the cost in total energy of the whole hole in the same functional, plus one constant for each method, which puts crystalline ZnO's highest peak at 537.6 eV, the median of seven published spectra, which span 1.1 eV. Lines are Gaussians, 1 eV wide at half height, and there are no vibrations or excitations of a second electron. Everything is for 528 to 548 eV. The edge is where the cross-section first reaches 0.25 Mb, the mean energy is weighted by it, and a peak is a maximum that stands out by 3% of the highest. An initial-state shift is the depth of r²SCAN's 1s level with no hole, less the mean in the perfect cell. For that, the levels of the half of the atoms that lie furthest from the defect are aligned with the perfect cell's. The O is the hydroxyl's, or at a vacancy the one within 4 Å whose level the vacancy changes most, up or down. It's compared with the O at the same site of the perfect film. A film's spectrum would be the mean over all its O. The initial-state shifts aren't corrected for the charged defect's periodic images or background. In, Ga and Zn count as bonded to O within 2.65, 2.35 and 2.5 Å, and to H within 2.45, 2.2 and 2.25, and H to O within 1.3.", "film's_making": "The film is modelled by 8 cubic, periodic and stoichiometric cells of 168 atoms, with no surface and no hydrogen of their own. A learned potential cooled each from a melt, at 3 K/ps from 1,900 to 700 K, at no pressure. r²SCAN relaxed the cells to zero pressure, though a cube keeps a shear stress of about 1 GPa, and aged them: it put a vacancy (neutral, and +2) or a proton at each O, or a hydride beside each metal atom, relaxed, undid that and relaxed again, and kept any form that was over 0.04 eV lower with no O–O or metal–metal bond. A wider search can still find lower ones. A sputtered or ALD film isn't made so, and its structure may differ.", "known_errors": "At three sites in r²SCAN with a whole hole, a 3×3×3 mesh in place of the four k-points changed the cross-section by 1% on average, and moved the edge and peaks by at most 0.1 eV, though a faint peak can come or go. No larger cell was tried, and no second code has repeated a spectrum.", "lab_check": "Six measured peaks of crystalline β-Ga₂O₃, In₂O₃ and Mg(OH)₂ were compared with our nearest ones. On the scale that we had fixed beforehand, from the highest peaks of ZnO and MgO, r²SCAN's with a whole hole were 1.0 eV off on average, or 30% of the peaks' spacing, which misses our bar of 15%. That matched different peaks of MgO, so after seeing the spectra we set the scale here on ZnO alone. On it the miss is 0.5 eV (15%) with a whole hole in either functional, which is no fresh test. Half a hole does as well on the oxides, but gives no separate first peak in the hydroxide. The heights weren't checked, and we found no measured spectrum of a film like these or of a defect.", "series": "O K edges: oxygen vacancies in amorphous InGaZnO₄ (cooled at 3 K/ps)", "cell": {"name": "cell 2, site 106, from a later search", "atoms_with_no_defect": "In24 Ga24 Zn24 O96", "side_Å": 12.95, "film's_density_g/cm³": 5.88}, "charge": "+2", "metals_about_the_vacant_site_in_the_perfect_film": "In2Zn2", "atoms_within_4_Å_of_the_defect_or_described_below,_by_their_numbers_in_this_cell,_xyz_in_Å": "the vacant site: 0.00 0.00 0.00; O 113: -0.91 -1.35 -0.27; O 154: 1.31 -0.08 1.06; Zn 60: -2.06 0.13 -0.60; In 18: -0.46 -1.26 1.73; In 22: 0.35 1.76 1.38; O 165: -1.34 1.92 -0.03; Zn 68: 2.49 -0.22 -0.41; Ga 36: 0.14 -2.32 -1.37; O 108: -1.01 0.57 2.60; O 119: 1.92 -1.87 -1.43; Zn 55: -1.10 2.33 -2.06; O 163: -2.24 0.83 -2.50; O 164: 2.91 1.29 -1.56; O 138: 0.73 2.63 -2.40; O 100: 1.50 3.31 0.47; O 124: -0.69 -2.17 -3.01; O 149: -2.28 -2.56 1.93", "about_this_form": ["The perfect film here is a lower form of the cell, to which the search for this defect led.", "The film doesn't go back once this defect is undone, so its changes include a lasting rearrangement."], "O": "atom 163", "is": "the most changed O within 4 Å", "neighbours_(and_how_many_O_each_metal_has)": "Zn at 1.94 Å (4 O), Zn at 2.03 Å (4 O), Zn at 2.11 Å (4 O), In at 2.13 Å (6 O)", "from_the_defect_Å": 3.46, "in_the_perfect_film": "Zn at 1.91 Å (4 O), Zn at 1.97 Å (4 O), In at 2.02 Å (6 O)", "moved_from_there_Å": 0.25, "initial-state_shift_in_r²SCAN_eV": -0.11, "of_which_the_change_from_the_perfect_film_eV": 0.62, "absorption_in_the_perfect_film": {"cross-section_in_Mb_at_every_0.5_eV_from_528_eV": {"r²SCAN, whole hole": "0.00 0.00 0.00 0.00 0.01 0.05 0.12 0.23 0.36 0.55 0.74 0.85 0.93 0.89 0.73 0.63 0.60 0.66 0.73 0.69 0.67 0.71 0.71 0.69 0.64 0.55 0.44 0.38 0.39 0.43 0.43 0.39 0.37 0.38 0.35 0.33 0.34 0.37 0.39 0.36 0.32", "r²SCAN, half a hole": "0.00 0.00 0.00 0.02 0.04 0.09 0.16 0.24 0.37 0.55 0.72 0.87 0.97 0.92 0.77 0.68 0.69 0.82 0.86 0.81 0.83 0.85 0.84 0.84 0.82 0.70 0.56 0.51 0.52 0.54 0.52 0.48 0.48 0.44 0.39 0.39 0.41 0.44 0.43 0.38 0.34", "LAK, whole hole": "0.00 0.00 0.00 0.00 0.02 0.06 0.15 0.25 0.39 0.59 0.76 0.87 0.91 0.83 0.67 0.58 0.59 0.67 0.70 0.64 0.64 0.68 0.67 0.64 0.60 0.51 0.42 0.37 0.38 0.43 0.42 0.38 0.38 0.38 0.34 0.31 0.34 0.37 0.38 0.35 0.31"}, "peaks_in_eV_(and_Mb)": {"r²SCAN, whole hole": "534.1 (0.94), 537.0 (0.73), 538.7 (0.72), 542.8 (0.44), 546.9 (0.39)", "r²SCAN, half a hole": "534.1 (0.98), 536.8 (0.86), 538.4 (0.85), 542.5 (0.54), 546.6 (0.44)", "LAK, whole hole": "533.9 (0.91), 536.9 (0.71), 538.7 (0.68), 542.7 (0.43), 546.9 (0.38)"}, "edge_eV": {"r²SCAN, whole hole": 531.58, "r²SCAN, half a hole": 531.57, "LAK, whole hole": 531.48}, "mean_energy_eV": {"r²SCAN, whole hole": 538.54, "r²SCAN, half a hole": 538.73, "LAK, whole hole": 538.48}}, "absorption_with_the_defect": {"cross-section_in_Mb_at_every_0.5_eV_from_528_eV": {"r²SCAN, whole hole": "0.00 0.00 0.00 0.00 0.00 0.01 0.05 0.14 0.27 0.46 0.79 1.04 1.11 1.05 0.84 0.74 0.83 0.85 0.76 0.71 0.71 0.68 0.65 0.57 0.45 0.40 0.40 0.35 0.35 0.39 0.42 0.40 0.39 0.40 0.41 0.39 0.37 0.35 0.33 0.32 0.33", "r²SCAN, half a hole": "0.00 0.00 0.00 0.00 0.01 0.04 0.10 0.17 0.26 0.42 0.67 1.00 1.19 1.06 0.86 0.87 0.97 0.99 0.94 0.93 0.94 0.95 0.87 0.68 0.57 0.57 0.50 0.46 0.47 0.49 0.48 0.46 0.47 0.49 0.49 0.46 0.43 0.40 0.37 0.36 0.38", "LAK, whole hole": "0.00 0.00 0.00 0.00 0.00 0.02 0.07 0.16 0.31 0.53 0.86 1.06 1.05 0.92 0.74 0.74 0.86 0.83 0.73 0.68 0.66 0.63 0.60 0.51 0.42 0.39 0.39 0.34 0.35 0.39 0.41 0.39 0.39 0.40 0.40 0.38 0.35 0.33 0.32 0.32 0.33"}, "peaks_in_eV_(and_Mb)": {"r²SCAN, whole hole": "534.0 (1.11), 536.3 (0.86), 543.0 (0.42)", "r²SCAN, half a hole": "534.0 (1.19), 536.3 (1.00), 542.6 (0.49), 544.8 (0.49)", "LAK, whole hole": "533.7 (1.07), 536.2 (0.87), 543.0 (0.41)"}, "edge_eV": {"r²SCAN, whole hole": 531.93, "r²SCAN, half a hole": 531.96, "LAK, whole hole": 531.82}, "mean_energy_eV": {"r²SCAN, whole hole": 538.4, "r²SCAN, half a hole": 538.62, "LAK, whole hole": 538.33}}, "change_from_the_perfect_film_eV": {"edge": {"r²SCAN, whole hole": 0.35, "r²SCAN, half a hole": 0.39, "LAK, whole hole": 0.34}, "mean energy": {"r²SCAN, whole hole": -0.14, "r²SCAN, half a hole": -0.1, "LAK, whole hole": -0.15}}, "run_times": ["r²SCAN ground state, with core levels and field gradients, in VASP, 2 runs (167 to 168 atoms): 559 to 573 s each on 16 vCPUs (AMD EPYC, Intel Xeon).", "r²SCAN single point with a core hole, and its absorption at that density, in VASP, 2 runs (167 to 168 atoms): 1,757 to 3,213 s each on 16 vCPUs (AMD EPYC, Intel Xeon).", "r²SCAN single point with half a core hole, and its absorption at that density, in VASP, 2 runs (167 to 168 atoms): 2,170 to 2,456 s each on 16 vCPUs (AMD EPYC, Intel Xeon).", "LAK single point with a core hole, and its absorption at that density, in VASP, 2 runs (167 to 168 atoms): 2,253 to 2,777 s each on 16 vCPUs (AMD EPYC, Intel Xeon).", "LAK ground state, with core levels and field gradients, in VASP, 2 runs (167 to 168 atoms): 778 to 890 s each on 16 vCPUs (AMD EPYC, Intel Xeon)."]}